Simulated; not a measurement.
{"formula": "Pd5Au2In", "space_group": "I4/mmm", "property": "optical response and colour of a metal", "method": {"name": "r²SCAN", "program": "dft", "known_error": "In our tests on 21 metals, its reflectance near 633 nm missed the measured one by 4 percentage points in the median, but by 19 to 28 in copper, TiN and AuAl₂, and in an earlier test by 38 in VN."}, "notes": ["The spectrum is that of independent particles, without local fields or spin–orbit coupling. The free electrons' damping isn't calculated, but taken as 0.1 eV. The transitions between bands are smeared by 0.1 eV, and their lifetimes, which would smooth peaks and dips, are left out.", "A reflectance is a flat surface's at normal incidence, and the colour is that of its mirror reflection in daylight. They and ε are means over polarisations. The film is free-standing and has that mean ε, and the sunlight is AM1.5G. The sphere is far smaller than the wavelength, and a value for a range is a mean over photon energy.", "r²SCAN puts the filled d bands of Au too high, so any transitions from them begin too low, in a true metal by some tenths of an eV.", "The lowest plasmon is taken as the first energy at which ε₁ rises through zero with an ε₂ under 2, or under 5 if that zero is sharp."], "values": {"unscreened_plasma_energy_of_free_electrons_eV": 4.27, "least_unscreened_plasma_energy_over_polarisations_eV": 3.59, "polarisation_of_plasmon_and_onset": "across c", "lowest_plasmon_eV": null, "interband_onset_eV": null, "reflectance_percent": {"450 nm": 56, "550 nm": 61, "633 nm": 63, "650 nm": 64}, "permittivity_at_633_nm": {"ε1": -8.7, "ε2": 18}, "interband_ε2": {"0.5 eV": 72, "0.75 eV": 89, "1 eV": 50, "1.25 eV": 31, "1.5 eV": 24, "2 eV": 17, "3 eV": 10, "5 eV": 5.0}, "plasmonic_quality_−ε1/ε2_at_633_nm": 0.49, "colour_CIELAB": {"L*": 82, "a*": 0, "b*": 4, "C*": 5}, "sunlight_absorbed_by_an_opaque_piece_percent": 33, "daylight_through_a_10_nm_film_percent": 26, "width_of_hyperbolic_range_eV": 0.0, "absorption_of_a_small_sphere_in_water_um2_per_um3": {"400 to 700 nm": 19, "700 to 1350 nm": 4.2}, "mean_interband_ε2_from_800_to_2500_nm": 54}, "structure": {"cell": {"a": 4.023, "c": 15.865}, "sites": [["Pd", "2a", 0, 0, 0], ["Pd", "8g", 0, 0.5, 0.123], ["Au", "4e", 0, 0, 0.2502], ["In", "2b", 0, 0, 0.5]], "relaxed_in": "r²SCAN", "starting_structure": "a calculated one from the Alexandria database"}, "ground_state": {"method": "r²SCAN", "program": "dft", "energy_above_hull_meV_per_atom": 2, "magnetic_order": "none"}, "notes_on_the_results": {"notes": ["The free electrons' plasma energy is 4.27 eV (4.6 across c and 3.6 along c). The plasmon is given for light polarised across c, where the crystal conducts best. That polarisation's ε₁ first rises through zero at 6.95 eV, but with an ε₂ of 3.5 that is too damped to count as a plasmon. With such a loss a zero counts only if its width is under a fifth of its energy, and this one's width is more than that energy. That polarisation has no plasmon up to 24 eV.", "For light polarised across c, the ε₂ of the transitions between bands is already over 1 at 0.3 eV, the lowest energy that is looked at, so no onset is given.", "The absorption of a small sphere of it in water has no strong, clear peak between 0.5 and 5 eV, but rises to 83 μm² per μm³ by 5 eV. The sphere's plasmon needs ε₁ near −3.5 and a small ε₂.", "From 6.47 eV to 6.94 eV, ε₁ is negative for one polarisation and positive for another, and that is the widest of several such stretches. But to count as hyperbolic it has to be larger in size than ε₂ in both, and no such range is 0.05 eV wide. Within that stretch it comes nearest at 6.61 eV, where ε is −0.23 + 3.7i across c and 0.23 + 3.6i along c."]}, "run_times": {"this_property": ["r²SCAN single point with independent-particle optics (8 atoms, 512 k-points, 135 bands, k·p interpolation between the k-points): 2.1 min on 4 vCPUs (AMD EPYC)."]}}